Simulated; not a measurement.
{"formula": "Ti3SeBr4Cl3", "space_group": "P3", "property": "Bader charges", "method": {"name": "r²SCAN+U+rVV10 (U = 1.4 eV on Ti), with Bader's analysis of the density", "program": "our DFT code", "known_error": "In our tests on over 100 crystals, our DFT code's and VASP's mean charges of an element differed by 0.01 e in the median, and by about 0.3 e at most, in perchlorates, where our DFT code's match a calculation with all the electrons."}, "notes": ["A Bader charge is not an oxidation state: in a salt it's usually smaller, and in an alloy it also counts how the atoms share the space.", "Our own script averages the atoms' charges, and gives any maximum of the density on a bond between two like atoms of a non-metal or metalloid to those atoms.", "The remaining notes are on the crystal's structure and ground state.", "In our tests on five chlorides and bromides, the gap in r²SCAN with a U was up to 1.5 eV too narrow.", "r²SCAN+U+rVV10 can choose the wrong magnetic order, or give one to a crystal that really has none.", "A U can give moments to a compound with one d electron that really has none, as it does the metal SrVO₃, and VO₂, whose ions really pair.", "With a U, an order of the d orbitals can distort a crystal far more than it really does."], "caution": "The crystal's structure or ground state is in some doubt; see the notes after the results.", "values": {"mean_charges_e": {"Ti": 1.79, "Se": -0.95, "Br": -0.61, "Cl": -0.67}, "mean_basin_volumes_Å3": {"Ti": 10.2, "Se": 32.6, "Br": 32.7, "Cl": 29.5}}, "structure": {"cell": {"a": 7.323, "c": 6.097}, "sites": [["Ti", "3d", 0.1589, 0.3234, 0], ["Se", "1a", 0, 0, 0.7526], ["Br", "1b", "1/3", "2/3", 0.2661], ["Br", "3d", 0.3312, 0.1736, 0.2516], ["Cl", "3d", 0.0188, 0.5064, 0.7896]], "relaxed_in": "r²SCAN+U+rVV10 (U = 1.4 eV on Ti)", "starting_structure": "a calculated one, made by putting other elements into a structure from the Materials Project or the Crystallography Open Database and relaxing it with the learned potential PET-OMat"}, "ground_state": {"method": "r²SCAN+U+rVV10", "program": "our DFT code", "energy_above_hull_meV_per_atom": 14, "magnetic_order": "ferromagnetic", "kind_of_order_is_decided_in_this_method": false}, "notes_on_the_results": {"notes": ["The remaining notes are on the crystal's structure and ground state.", "The crystal's relaxation began in space group P3m1 with 11 atoms in the primitive cell, and didn't keep that symmetry.", "The magnetic order is undecided, since an order that lay near or below parallel spins in rougher runs has no final run on this structure."]}, "run_times": {"this_property": ["Our DFT code, r²SCAN+U+rVV10 single point with Bader charges (22 atoms, 108 k-points, spin-polarised): 6.5 min on 16 vCPUs (Intel Xeon)."]}}